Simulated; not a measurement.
{"formula": "TiO2", "space_group": "P4_2/mnm", "property": "point defect", "of": {"defect": "Ni on Ti's site"}, "method": {"name": "DD-RSH-CAM supercell at one k-point, with the atoms relaxed from where r²SCAN left them after a search in PBEsol, and corrected for its size", "program": "VASP 6.6.1, with our DFT code for the band gap and the permittivities, and pydefect 0.10.1 for the correction", "known_error": "Only four levels of V to Ni in semiconductors were checked, which were 0.5 eV from measured ones on average and up to 1.2; those tests had no relaxation in the hybrid. This method failed a later check on 3d metals on a host atom's site, though it would have passed without the cases in Ge. It missed 4 of 13 measured levels, and we allowed at most a fifth. With each missed one put at a band edge, it was off by 27% of the gap on average, and a guess of mid-gap by 28%. That leaves out 32 more, which it hadn't settled or hadn't been run for. Of the 8 in hosts other than Ge it missed 1, and was off by 19%, against that guess's 23%."}, "notes": ["Charges from 0 to −4 were calculated, in a supercell of 78 atoms whose images lie 9.7 Å apart. There, at one mean-value k-point, away from Γ, VASP relaxed 28 defect structures with PBEsol, and then, with r²SCAN, the best at each charge that the defect held. A relaxation stops, often at its first step in the second functional, once it is predicted to gain under 4 meV more in the first or 8 meV in the second, and that gain is counted. One that runs out of steps may have up to 50 meV left. The size correction (after Kumagai and Oba) uses a static permittivity of over 200.", "The remaining notes are on the crystal's structure and ground state.", "A real form can lie above another if it is made at high pressure or temperature. DFT can also misrank two forms, as r²SCAN puts rutile above anatase, and hcp Co above bcc.", "The gap in r²SCAN is typically 20 to 30% too narrow, by our tests."], "caution": "Some of these results are doubtful; see the notes after them.", "values": {"stable_charges": null, "transition_levels": null}, "structure": {"cell": {"a": 4.597, "c": 2.954}, "sites": [["Ti", "2a", 0, 0, 0], ["O", "4f", 0.3046, 0.3046, 0]], "relaxed_in": "r²SCAN", "starting_structure": "a measured one from the Crystallography Open Database"}, "ground_state": {"method": "r²SCAN", "program": "our DFT code", "energy_above_hull_meV_per_atom": 14, "magnetic_order": "none"}, "notes_on_the_results": {"notes": ["VASP then relaxed the perfect cell and five of the defect's structures in DD-RSH-CAM, on the same lattice. The perfect cell's atoms moved by up to 0.01 Å, which gained 0.06 eV, and the defect's structures were given the same moves beforehand. The valence-band top is the perfect cell's highest level, moved by r²SCAN's step from its k-point to the true top. The gap of 4.07 eV is DD-RSH-CAM's by our DFT code on r²SCAN's structure, plus the 0.02 eV by which relaxing widened it at the cell's k-point. DD-RSH-CAM's share of exact exchange falls from 100% at short range to 14% at long range, which is the inverse of the crystal's electronic permittivity, and is half way between at 0.3 Å. Where a band edge is made of d levels whose shell isn't full, DD-RSH-CAM's gap can be far too wide: by 1 to 3 eV in the monoxides from MnO to NiO (Liu et al., 2020, J. Phys.: Condens. Matter 32, 015502). In our tests it is 0.7 eV too wide in TiO₂, whose shell is empty, and in LiCoO₂, whose cobalt has no moment, it is 6.5 eV where HSE06 gives 4.2.", "With r²SCAN, VASP also ran the states that are stable or nearly so in a larger supercell, of 192 atoms whose images lie 13.0 Å apart, but not every run there finished and came to rest. So they all keep the first cell's energies.", "Its levels in DD-RSH-CAM aren't settled, since not every run finished soundly.", "Counting from the valence-band top, the study from r²SCAN's energies, in HSE06's gap of 3.4 eV, has (0/−1) at 0.98 eV; (−1/−2) at 1.20 eV. That puts (0/−1) 2.41 eV and (−1/−2) 2.19 eV below HSE06's conduction-band bottom.", "These further numbers aren't settled. By DD-RSH-CAM's own states, at 0, −1 and −2, (−1/−2) lies 0.35 eV above the valence-band top.", "The functionals r²SCAN and HSE06 agree that this defect can turn negative (an acceptor level), and that it is stable at a charge of 0, −1 and −2. A level counts here however deep it is, and needn't dope the crystal. Further charges may be stable in each. The defect has no settled list of charges in DD-RSH-CAM. Of the levels that can be compared, (0/−1) differs most: r²SCAN and HSE06 put it 29% and 13% of the way up their gaps, and differ by 16% of the gap. Levels that aren't settled in DD-RSH-CAM are left out of this comparison, and the functionals may differ more on those. These results aren't independent: each hybrid starts from r²SCAN's structures and spins and tries no other charge, and r²SCAN takes HSE06's band edges.", "Across a series of dopants on Ti's site in this crystal, r²SCAN, HSE06 and DD-RSH-CAM mostly agree on the trend of the levels that all three give as values. Among 10 dopants, 41 pairs of those levels have the same charges and lie at least 5% of the gap apart in some functional, and all three put 37 of these pairs in the same order. That leaves out any level that one of them doesn't settle, on which they may agree less. On whether a dopant can turn positive, negative, both or neither anywhere in the gap, they agree for 12 of the 13 whose stable charges all three give.", "The remaining notes are on the crystal's structure and ground state.", "The crystal lies 14 meV per atom above another structure of this formula, a measured one (COD 7206075) in space group I4_1/amd."]}, "run_times": {"this_property": ["Our DFT code, r²SCAN DFPT permittivity and Born charges with their ground state (6 atoms, 216 k-points, further k-points of its own for the field's response): 11 s on 4 vCPUs (AMD EPYC).", "Our DFT code, RPA@r²SCAN dielectric matrix at one q-point with its ground state (6 atoms, 8 k-points, 560 empty bands, 150 eV screening cutoff): 6 s on 4 vCPUs (AMD EPYC).", "Our DFT code, DD-RSH-CAM single point (6 atoms, 200 k-points): 11 s on 16 vCPUs (AMD EPYC).", "Our DFT code, DD-RSH-CAM's screened stand-in single point with band energies (6 atoms, 200 k-points, bands at 3 k-points): 23 s on 16 vCPUs (AMD EPYC).", "Our DFT code, r²SCAN single point (6 atoms, 144 k-points): 5 s on 4 vCPUs (AMD EPYC).", "Our DFT code, HSE06 single point with band energies (6 atoms, 200 k-points, bands at 3 k-points): 17 s on 16 vCPUs (AMD EPYC).", "Our DFT code, r²SCAN single point with band energies (6 atoms, 490 k-points, bands at 4 k-points): 9 s on 4 vCPUs (Intel Xeon).", "Our DFT code, r²SCAN DFPT Γ-point phonons, permittivity and Born charges with their ground state (6 atoms, 216 k-points, further k-points of its own for the field's response): 23 s on 4 vCPUs (AMD EPYC).", "Our DFT code, r²SCAN DFPT Γ-point phonons with their ground state (6 atoms, 882 k-points): 14 s on 16 vCPUs (AMD EPYC).", "pydefect, finite-size charge corrections, 30 runs: 2 to 3 s each on 4 vCPUs, summing to 71 s.", "Its runs, timed or not, include those on the perfect crystal, and the semilocal search for the defect's structures."]}}